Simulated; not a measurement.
{"formula": "LiBH4·H2O", "space_group": "P2_1/c", "property": "orbital make-up of the electronic states", "method": {"name": "r²SCAN+rVV10, with Löwdin's projections of the states", "program": "our DFT code", "known_error": "In our tests on 61 crystals, our DFT code and VASP agreed within 0.05 eV on a centre and 1 point on a share nine times in ten, but another choice of orbitals often changes a share by 10 to 60% of itself, and typically moves a centre by 0.1 eV, or by 0.3 for an early metal's d and 0.7 for a metal's p."}, "notes": ["Our DFT code projects the states on free atoms' orbitals, made orthogonal by Löwdin's method, and our own script averages over energy, so counts and shares are approximate.", "A shell's centre is the mean energy of the middle 80% of its filled states, over all its element's atoms, and its marks are the means around their 10% and 90% points. Its count includes its share of the bonds, so a formally empty shell has one too.", "What a shell has below the lowest energy that is counted, as in the 2s bands of N, O and F, is left out, so its count can be short.", "Energies are from the valence-band top, and states are counted down to −12 eV. A shell may have gaps between its marks, so its centre is a mean and needn't be a level. Weight in a distant band can pull a mark far out, and the centre too.", "The shares of the highest filled and the lowest empty state are means over any states that are degenerate with them. Those within 0.3 eV can differ, since a flatter band nearby can outweigh that state.", "The remaining notes are on the crystal's structure and ground state.", "The gap in r²SCAN+rVV10 is typically 20 to 30% too narrow, by our tests."], "caution": "Some of these results are doubtful; see the notes after them.", "structure": {"cell": {"a": 5.96, "b": 6.056, "c": 9.744, "beta": 115.17}, "sites": [["Li", "4e", 0.0025, 0.0701, 0.3623], ["H", "4e", 0.0072, 0.0991, 0.8111], ["H", "4e", 0.2062, 0.2043, 0.1053], ["H", "4e", 0.2689, 0.5805, 0.6267], ["H", "4e", 0.2954, 0.7137, 0.2926], ["H", "4e", 0.3152, 0.0365, 0.3298], ["H", "4e", 0.3774, 0.0979, 0.6239], ["B", "4e", 0.2185, 0.6071, 0.7345], ["O", "4e", 0.2028, 0.139, 0.5804]], "relaxed_in": "r²SCAN+rVV10", "starting_structure": "a calculated one from the Materials Cloud three-dimensional crystals database, as copied in the data set Massive Atomic Diversity"}, "values": {"filled_shells": {"H 1s": {"electrons_per_atom": 0.8, "centre_eV": -2.49, "lower_mark_eV": -6.8, "upper_mark_eV": -0.2}, "B 2p": {"electrons_per_atom": 2.9, "centre_eV": -0.54, "lower_mark_eV": -1.5, "upper_mark_eV": -0.1}, "O 2p": {"electrons_per_atom": 5.1, "centre_eV": -3.56, "lower_mark_eV": -6.9, "upper_mark_eV": -0.9}}, "shares_within_0.3_eV_of_the_valence_band_top_percent": {"H 1s": 47, "B 2p": 47, "O 2p": 5, "the rest": 1}, "shares_within_0.3_eV_of_the_conduction_band_bottom_percent": {"H 1s": 12, "B 2p": 1, "the rest": 87}, "shares_of_the_highest_filled_state_percent": {"H 1s": 48, "B 2p": 48, "O 2p": 4, "the rest": 1}, "shares_of_the_lowest_empty_state_percent": {"H 1s": 11, "the rest": 88}}, "ground_state": {"method": "r²SCAN+rVV10", "program": "our DFT code", "energy_above_hull_meV_per_atom": 86, "magnetic_order": "none"}, "notes_on_the_results": {"notes": ["The rest of the states lies in shells that aren't named, such as most elements' outer s, or in no orbital, as between the atoms. At the conduction-band bottom it is so large that the named shells are a poor description. Most metals' empty p shells aren't projected on, so their neighbours' counts and shares take in part of that weight."]}, "run_times": {"this_property": ["Our DFT code, r²SCAN+rVV10 single point with density of states (36 atoms, 60 k-points, 630-point k-mesh for the density of states): 32 s on 16 vCPUs (AMD EPYC)."]}}